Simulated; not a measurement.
{"formula": "CdZnTe2", "space_group": "Cm", "property": "refractive index and optical absorption", "method": {"name": "r²SCAN+rVV10 by independent particles, moved to HSE06's gap, without excitons, local fields, phonons or spin–orbit coupling", "program": "dft", "known_error": "In our tests on 54 crystals with direct gaps over 1.2 eV, it missed the refractive index measured below the gap by 3% on average, while Abbe numbers were about a quarter too high, and absorption near the edge was often only half the measured."}, "notes": ["If p, d or f levels of Te form a band edge, spin–orbit coupling mixes them, which can shrink the spread between polarisations.", "The onsets share the error of HSE06's gap. In our tests on 150 semiconductors to which it gave 1 to 4 eV, HSE06 missed the measured gap by 0.3 eV on average, and was up to about 1 eV too narrow in ionic ones.", "The remaining notes are on the crystal's structure and ground state.", "The gap in r²SCAN+rVV10 is typically 20 to 30% too narrow, by our tests.", "With spin–orbit coupling a gap in r²SCAN+rVV10 is usually too narrow, so it needn't be nearer the real one than the gap without."], "caution": "Some of these results are doubtful; see the notes after them.", "structure": {"cell": {"a": 14.74, "b": 4.433, "c": 7.747, "beta": 99.74}, "sites": [["Cd", "2a", 0, 0, 0], ["Cd", "2a", 0.2449, 0, 0.7371], ["Zn", "2a", 0.4938, 0, 0.4858], ["Zn", "2a", 0.7488, 0, 0.2468], ["Te", "2a", 0.1938, 0, 0.0712], ["Te", "2a", 0.4383, 0, 0.7911], ["Te", "2a", 0.6753, 0, 0.5347], ["Te", "2a", 0.9306, 0, 0.3174]], "relaxed_in": "r²SCAN+rVV10", "starting_structure": "a calculated one from the Alexandria database"}, "values": {"refractive_index_at_long_wavelengths": 2.71, "electronic_permittivity": 7.36, "refractive_index_at_589_nm": 3.07, "refractive_index_at_589_nm_by_polarisation": {"along b": 3.06, "perpendicular to the bc plane": 3.06, "along c": 3.09}, "birefringence_at_long_wavelengths": 0.018, "birefringence_at_589_nm": 0.037, "abbe_number": null, "onset_of_direct_absorption_at_1_per_μm_eV": 1.91, "onset_above_band_gap_eV": 0.08, "onset_of_direct_absorption_at_10_per_μm_eV": 3.0, "direct_absorption_at_589_nm_per_μm": 2.9, "efficiency_of_an_ideal_solar_cell_0.5_μm_thick_by_direct_absorption_percent": 23.5}, "ground_state": {"method": "r²SCAN+rVV10", "program": "dft", "energy_above_hull_meV_per_atom": 8, "magnetic_order": "none"}, "notes_on_the_results": {"notes": ["Every transition is moved up by 0.44 eV, which makes the least direct gap 1.83 eV, as in HSE06. That is also its band gap.", "The transition across r²SCAN+rVV10's least direct gap, at Γ, is allowed: its Kane energy 2|p|²/m is 4.23 eV, as a mean over polarisations. Another strong transition lies only 0.06 eV higher, and isn't counted.", "Some polarisation reaches 1 per μm at 1.87 eV, and at 1.95 eV all of them do, a spread of 0.09 eV. The first polarisation lies along b and the last at 37° from c, 90° apart.", "Up to 9 eV, the mean ε₂, smoothed, has peaks of 19 at 5.2 eV and 9.1 at 6.6 eV.", "Light of 589 nm lies above the direct gap, so the index there is the real part of a complex one, which we haven't tested and which can change fast with the wavelength. The mean index rises by 0.1272 from 656 to 486 nm, for an Abbe number of 16.3, which doesn't count, since the crystal absorbs at or near those wavelengths.", "Sunlight (AM1.5G) offers 18.7 mA/cm² above the band gap of 1.83 eV, of which a film 500 nm thick on a mirror, with no reflection at its front, absorbs 16.6. With only the radiative loss of a perfect absorber with that gap, a film's efficiency would be 23.5%.", "Spin–orbit coupling, which is left out, narrows the least direct gap by 0.28 eV, and may move the onsets by as much. The absorption at 589 nm could then be much stronger."]}, "run_times": {"this_property": ["HSE06 single point with band energies (8 atoms, 72 k-points, bands at 1 k-point): 44 s on 16 vCPUs (AMD EPYC).", "r²SCAN+rVV10 single point with independent-particle optics, 2 runs (8 atoms, 80 k-points): 39 s (1 k-point for the optics, 14 empty bands) and 6.1 min (44 empty bands) on 4 vCPUs (AMD EPYC).", "Together these used 39 vCPU-minutes."]}}